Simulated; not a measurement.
{"material": "amorphous SiO₂/largely crystalline HfO₂ with an oxide layer of 50% Li and 50% Sr", "family": "dipole layers between amorphous silica and largely crystalline hafnia", "design": {"dopant": "Sr", "codopant": "Li", "share": 50}, "added_cations_1e14_per_cm2": {"Li": 3.63, "Sr": 3.63}, "method": "Learned potentials made this structure. NEP89 quenched the two films, and PET-MAD relaxed them, and then, with every mass set to 25 u, melted the middle of the stack at 5000 K, held it at 3200 K for 4.5 ps, cooled it to 1400 K in 9 ps and then to 100 K, and relaxed it. r²SCAN at 500 eV (PAW, Γ point, dipole correction) then relaxed it for up to 12 steps, towards 0.12 eV/Å. Atoms tagged 0 stayed where the potentials put them, and those tagged 2 moved as one body. The undoped stacks' and crystalline oxides' values were calculated beforehand in the DFT code, with the same PAW files. A threshold shift is the vacuum step of a blank, which is the same stack with a layer of HfO₂, less this stack's.", "check_against_measurements": "This method missed its check: for six elements, differences between mean shifts were 0.32 V off, where 0.25 was allowed and predicting no change gives 0.44. That supports a large change's direction, and not its size. The other quantities are unchecked. No measured shift was compared for Li. Measured with Sr alone, in other stacks: the most negative of five caps of unknown dose (Kirsch et al., Applied Physics Letters, 2008), whose shifts were 0.25 to 0.6 V in size (Sivasubramani et al., VLSI Symposium 2007).", "limits": "There is no silicon channel, gate metal or fixed charge, and the layer was put at the interface by hand. The potentials have no explicit long-range electrostatics. PET-MAD's energies favour large dipoles more than r²SCAN's do, so it probably exaggerates differences between layers. The slab's free faces can set its gap. The melt's height is fixed by an assumed volume for each oxide, which the added thickness mostly repeats.", "note": "This is one small glass. Its step scatters from glass to glass by 0.6 to 1.2 V, depending on the layer, so only the mean of many is a prediction. A state's shares are as the DFT code divides it among the atoms, and another division would give other shares.", "zero_of_the_shifts": "The blank only adds HfO₂ to HfO₂, which should shift nothing, yet its vacuum step lies 0.26 ± 0.05 V from that of the stack with no layer, for an unknown cause. So the zero of these shifts is unsure by about that much, and those from the blank were mostly more negative than the measured ones.", "threshold_shift_of_all_cells_V": {"mean": -0.884, "standard_error": 0.082, "cells": 128, "mean_from_the_stack_with_no_layer": -0.619}, "r2SCAN": {"vacuum_step_hafnia_less_silica_eV": -1.465, "slab_gap_eV": 3.943, "highest_filled_state_shares": {"O": 0.94, "Si": 0.04, "Hf": 0.0, "Li": 0.0, "Sr": 0.01}, "lowest_empty_state_shares": {"O": 0.4, "Si": 0.0, "Hf": 0.59, "Li": 0.0, "Sr": 0.01}, "threshold_shift_V": -0.035, "largest_force_left_eV_per_angstrom": 0.085, "dopants": {"Li": {"effective_coordination_number": 3.29, "oxygen_bond_angstrom": 1.982, "share_of_its_oxygens_on_Si": 0.5, "share_of_its_oxygens_on_Hf": 0.71}, "Sr": {"effective_coordination_number": 5.48, "oxygen_bond_angstrom": 2.559, "share_of_its_oxygens_on_Si": 0.36, "share_of_its_oxygens_on_Hf": 0.68}}, "Si_O_Si_bridges": 42, "oxygens_on_one_Si": 12, "O_O_bonds": 0}, "structure_from_the_learned_potentials": {"cell_angstrom": [10.5, 10.5, 28.0], "elements": "O Si O O O O Si O O O Si O O O Si O O Si O Si O Si O O O Si O Si Si O Si Si O O O O Si O O O O O Si O O O O O Si Si Si Si O O O O O O O O Si O O Si Si Si O O Si O Si O O Hf O Hf Hf Hf Hf O Hf O Hf Hf O O Hf O Hf O Hf O Hf O O Hf O O O Hf O Hf O O O O O O O O O O Hf O O O O O O O O O O O Hf Hf Hf O Hf O O Hf O O O O Hf O Hf O Hf O O O Li Li O O Sr Sr Sr Li O Sr Li O O O", "tags": "01010000100110100100010101110100001000111101111011010101101111101001001111221122122112121211222211111221222112212122211112221221111212111222212111111111111111", "positions_angstrom": [[2.121, 7.28, 5.067], [6.028, 9.213, 9.645], [10.264, 1.556, 7.802], [7.04, 4.474, 13.513], [2.691, 8.242, 7.556], [8.355, 8.876, 6.622], [4.831, 10.38, 5.951], [0.05, 10.174, 5.841], [6.375, 2.262, 11.937], [6.27, 8.581, 8.189], [0.687, 0.964, 6.578], [1.865, 9.408, 10.971], [1.44, 2.694, 9.789], [10.127, 7.461, 5.438], [0.777, 8.844, 12.067], [0.096, 8.623, 7.854], [5.405, 4.219, 6.217], [5.375, 4.432, 9.644], [1.073, 3.748, 7.407], [0.381, 2.865, 8.561], [3.674, 9.359, 5.372], [8.235, 3.278, 9.842], [3.021, 3.514, 5.544], [7.275, 8.567, 10.466], [0.8, 4.905, 5.083], [6.141, 9.762, 15.578], [7.726, 9.312, 15.254], [6.798, 3.88, 12.082], [0.868, 6.426, 5.651], [5.786, 4.853, 11.21], [1.425, 3.586, 5.831], [3.498, 0.993, 8.173], [4.831, 1.484, 5.476], [4.603, 10.494, 7.543], [6.216, 0.329, 9.946], [6.742, 6.724, 6.46], [9.913, 8.779, 6.392], [4.023, 2.496, 7.775], [3.329, 0.718, 9.742], [1.8, 4.863, 11.117], [6.724, 3.525, 9.237], [7.636, 6.568, 15.373], [6.857, 8.356, 6.703], [3.907, 3.824, 9.89], [0.935, 7.161, 12.174], [9.538, 3.692, 9.032], [8.24, 4.08, 11.278], [1.055, 6.288, 7.269], [2.102, 6.47, 11.105], [8.515, 7.918, 15.665], [1.317, 7.613, 8.159], [8.095, 8.877, 11.84], [0.813, 2.128, 5.428], [9.722, 9.051, 11.633], [2.126, 0.716, 7.321], [3.88, 10.415, 12.306], [3.108, 7.443, 14.365], [6.137, 9.443, 5.707], [8.355, 1.716, 10.279], [1.554, 7.081, 9.666], [3.404, 9.988, 10.82], [3.049, 2.639, 12.077], [5.632, 0.353, 14.522], [5.452, 5.758, 6.83], [7.12, 1.038, 11.074], [3.242, 7.932, 6.039], [4.287, 6.706, 6.223], [4.516, 8.953, 10.18], [4.372, 2.923, 6.232], [5.309, 5.519, 8.437], [2.564, 3.458, 10.771], [7.661, 7.74, 12.841], [1.768, 6.463, 16.502], [4.047, 3.487, 16.134], [2.51, 3.409, 20.912], [4.26, 4.823, 21.398], [6.065, 8.988, 18.769], [9.37, 3.617, 18.725], [4.26, 10.07, 21.411], [6.014, 5.935, 21.118], [7.472, 5.79, 17.276], [9.508, 3.405, 20.916], [0.76, 4.821, 21.398], [2.463, 8.797, 18.757], [6.241, 4.2, 16.934], [2.509, 0.683, 21.115], [9.799, 8.706, 18.722], [4.258, 8.696, 22.883], [2.238, 5.546, 18.338], [7.756, 3.448, 22.871], [8.396, 0.936, 17.295], [8.149, 1.678, 15.564], [9.51, 2.154, 22.5], [2.509, 8.657, 20.928], [4.256, 3.451, 22.869], [0.761, 10.069, 21.411], [5.068, 3.096, 14.445], [8.747, 7.627, 17.302], [0.865, 10.031, 19.296], [1.181, 6.938, 14.642], [2.911, 1.821, 15.099], [7.762, 4.821, 21.401], [0.759, 6.255, 22.929], [9.924, 7.895, 14.904], [4.26, 1.012, 22.928], [6.007, 3.411, 20.914], [6.007, 8.658, 20.928], [6.218, 7.226, 18.038], [7.621, 4.816, 19.234], [0.76, 1.011, 22.93], [0.762, 3.45, 22.869], [1.236, 9.345, 13.522], [2.51, 7.402, 22.507], [4.156, 4.621, 19.248], [7.765, 6.255, 22.931], [9.51, 0.678, 21.12], [6.012, 0.683, 21.117], [0.51, 5.201, 14.336], [0.718, 4.527, 19.282], [2.263, 3.925, 17.119], [4.266, 5.485, 15.884], [9.511, 5.933, 21.113], [9.508, 8.654, 20.926], [4.26, 6.256, 22.927], [5.846, 3.416, 18.76], [7.758, 10.068, 21.413], [6.01, 2.159, 22.498], [10.149, 2.045, 17.834], [3.774, 7.352, 16.267], [4.513, 2.344, 17.754], [3.525, 6.839, 11.65], [2.511, 2.16, 22.497], [7.896, 9.714, 19.252], [2.508, 5.935, 21.113], [5.298, 8.404, 15.52], [2.623, 9.188, 16.822], [4.098, 1.639, 13.554], [7.76, 1.01, 22.933], [9.511, 7.401, 22.507], [0.76, 8.696, 22.883], [6.012, 7.404, 22.509], [6.362, 10.262, 17.144], [7.755, 8.695, 22.884], [4.249, 9.803, 19.276], [6.937, 3.238, 15.132], [7.598, 0.645, 14.095], [7.632, 10.466, 12.201], [7.62, 2.28, 18.627], [1.07, 0.123, 15.588], [2.157, 2.118, 18.822], [9.059, 5.768, 13.132], [0.47, 4.475, 16.073], [0.888, 7.413, 18.82], [5.306, 6.515, 13.328], [3.155, 8.976, 13.365], [3.54, 7.138, 18.362], [9.783, 9.963, 17.168], [9.236, 4.764, 17.128]]}, "structure_after_r2SCAN": {"cell_angstrom": [10.5, 10.5, 28.0], "elements": "O Si O O O O Si O O O Si O O O Si O O Si O Si O Si O O O Si O Si Si O Si Si O O O O Si O O O O O Si O O O O O Si Si Si Si O O O O O O O O Si O O Si Si Si O O Si O Si O O Hf O Hf Hf Hf Hf O Hf O Hf Hf O O Hf O Hf O Hf O Hf O O Hf O O O Hf O Hf O O O O O O O O O O Hf O O O O O O O O O O O Hf Hf Hf O Hf O O Hf O O O O Hf O Hf O Hf O O O Li Li O O Sr Sr Sr Li O Sr Li O O O", "tags": "01010000100110100100010101110100001000111101111011010101101111101001001111221122122112121211222211111221222112212122211112221221111212111222212111111111111111", "positions_angstrom": [[2.121, 7.28, 5.067], [6.064, 9.257, 9.635], [10.264, 1.556, 7.802], [7.11, 4.486, 13.454], [2.691, 8.242, 7.556], [8.355, 8.876, 6.622], [4.831, 10.38, 5.951], [0.05, 10.174, 5.841], [6.394, 2.309, 11.879], [6.27, 8.581, 8.189], [0.687, 0.964, 6.578], [1.939, 9.458, 10.956], [1.41, 2.678, 9.78], [10.127, 7.461, 5.438], [0.82, 8.936, 12.016], [0.096, 8.623, 7.854], [5.405, 4.219, 6.217], [5.337, 4.436, 9.636], [1.073, 3.748, 7.407], [0.381, 2.865, 8.561], [3.674, 9.359, 5.372], [8.218, 3.308, 9.766], [3.021, 3.514, 5.544], [7.375, 8.667, 10.384], [0.8, 4.905, 5.083], [5.946, 10.141, 15.359], [7.468, 9.54, 15.041], [6.826, 3.914, 12.025], [0.868, 6.426, 5.651], [5.773, 4.856, 11.184], [1.425, 3.586, 5.831], [3.498, 0.993, 8.173], [4.831, 1.484, 5.476], [4.603, 10.494, 7.543], [6.22, 0.386, 9.89], [6.742, 6.724, 6.46], [9.913, 8.779, 6.392], [4.023, 2.496, 7.775], [3.368, 0.756, 9.745], [1.619, 4.905, 11.024], [6.682, 3.52, 9.207], [7.267, 6.832, 15.176], [6.857, 8.356, 6.703], [3.84, 3.891, 9.871], [0.937, 7.258, 12.142], [9.523, 3.716, 8.953], [8.241, 4.13, 11.187], [1.055, 6.288, 7.269], [2.042, 6.486, 11.075], [8.233, 8.133, 15.45], [1.317, 7.613, 8.159], [8.178, 8.976, 11.764], [0.813, 2.128, 5.428], [9.794, 9.2, 11.525], [2.126, 0.716, 7.321], [3.867, 10.576, 12.331], [3.009, 7.537, 14.281], [6.137, 9.443, 5.707], [8.371, 1.757, 10.221], [1.496, 7.14, 9.67], [3.463, 10.059, 10.859], [2.887, 2.746, 12.028], [5.644, 0.867, 14.369], [5.452, 5.758, 6.83], [7.13, 1.088, 11.012], [3.242, 7.932, 6.039], [4.287, 6.706, 6.223], [4.583, 9.001, 10.263], [4.372, 2.923, 6.232], [5.309, 5.519, 8.437], [2.471, 3.546, 10.713], [7.791, 7.827, 12.758], [1.656, 6.772, 16.428], [3.836, 3.786, 15.998], [2.178, 3.754, 20.689], [3.929, 5.168, 21.175], [5.716, 9.376, 18.524], [9.069, 3.989, 18.511], [3.928, 10.415, 21.188], [5.683, 6.28, 20.895], [7.076, 6.08, 17.044], [9.177, 3.75, 20.693], [0.428, 5.165, 21.175], [2.121, 9.105, 18.548], [5.984, 4.368, 16.731], [2.178, 1.028, 20.892], [9.471, 8.997, 18.512], [3.927, 9.041, 22.66], [2.034, 5.82, 18.194], [7.424, 3.792, 22.648], [8.206, 1.252, 17.155], [8.062, 1.944, 15.41], [9.179, 2.499, 22.277], [2.178, 9.002, 20.705], [3.925, 3.796, 22.646], [0.429, 10.414, 21.188], [4.752, 3.589, 14.192], [8.357, 7.908, 17.133], [0.539, 10.372, 19.084], [1.067, 7.186, 14.574], [2.81, 2.0, 15.019], [7.43, 5.166, 21.178], [0.428, 6.6, 22.706], [9.711, 8.04, 14.838], [3.929, 1.357, 22.705], [5.676, 3.756, 20.691], [5.676, 9.003, 20.705], [5.699, 7.702, 17.522], [7.278, 5.195, 19.011], [0.429, 1.356, 22.707], [0.431, 3.794, 22.646], [1.186, 9.426, 13.505], [2.179, 7.747, 22.284], [3.884, 4.937, 19.028], [7.434, 6.6, 22.708], [9.178, 1.023, 20.897], [5.68, 1.028, 20.894], [0.466, 5.413, 14.272], [0.395, 4.893, 19.048], [2.042, 4.201, 16.936], [4.146, 5.789, 15.875], [9.18, 6.278, 20.89], [9.177, 8.999, 20.704], [3.928, 6.601, 22.704], [5.585, 3.654, 18.583], [7.427, 10.413, 21.19], [5.679, 2.504, 22.276], [9.9, 2.41, 17.675], [3.689, 7.665, 16.213], [4.237, 2.593, 17.627], [3.512, 6.693, 11.544], [2.179, 2.504, 22.274], [7.566, 10.047, 19.037], [2.177, 6.28, 20.89], [4.859, 8.989, 15.162], [2.366, 9.453, 16.617], [3.998, 1.895, 13.478], [7.429, 1.354, 22.71], [9.18, 7.746, 22.284], [0.429, 9.041, 22.66], [5.68, 7.749, 22.286], [6.135, 10.623, 16.929], [7.424, 9.04, 22.662], [3.923, 10.182, 19.048], [6.784, 3.413, 15.005], [7.563, 0.906, 13.934], [7.665, 10.542, 12.144], [7.372, 2.601, 18.48], [0.837, 0.395, 15.379], [1.863, 2.36, 18.595], [9.077, 5.837, 12.952], [0.247, 4.652, 15.935], [0.542, 7.76, 18.623], [5.081, 6.338, 13.336], [3.319, 9.252, 13.685], [3.25, 7.476, 18.307], [9.525, 10.248, 16.963], [8.843, 5.073, 16.883]]}, "run_times": ["melt and quench of 2 cells with the learned potential PET-MAD, 64 runs (158 atoms): 2,682 to 5,552 s each on 4 vCPUs (AMD EPYC, Intel Xeon).", "r²SCAN relaxation, 128 runs (158 atoms): 75 to 1,528 s each on 16 vCPUs (AMD EPYC, Intel Xeon).", "HSE06 single point, 4 runs (158 atoms): 374 to 922 s each on 16 vCPUs (AMD EPYC, Intel Xeon)."]}